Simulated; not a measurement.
{"material": "amorphous Al₂O₃ on monolayer MoSe₂", "family": "amorphous insulators on monolayer channels", "design": {"channel": "MoSe2", "host": "Al", "guest": null, "share": 0.5, "nitrogen": 0}, "what": "one periodic stack of amorphous Al₂O₃ and monolayer MoSe₂, with two interfaces", "formula": "Al58Mo12H8O91Se24", "method": "A stack is periodic, with one perfect trigonal prismatic sheet of 12 formula units between the two faces of a film of the insulator. The film was melted and quenched alone by the learned potential PET-MAD, with every mass set to 25 u, and four hydrogens on each face, which extra anions balance (two H₂O in an oxide). Restraints kept it within 21 Å, the anions apart, and each hydrogen on an anion near its face. That potential, with D3's dispersion, laid the sheet on the film and set the stack's height. Then r²SCAN+rVV10 relaxed its atoms for up to about eight steps at Γ, and r²SCAN at one other k-point lined up the sheet and the film's middle by the potentials at their atoms. The insulator's edges are medians over 6 cells of the glass alone, which PET-MAD quenched and r²SCAN relaxed. They are from PBE0 with 1/ε∞ of exact exchange, in one snapshot of PET-MAD's zero-point and 300 K vibrations. The sheet is cut from the 2H crystal, as r²SCAN+rVV10 relaxes that. Its edges are the free sheet's in HSE06, each moved as spin–orbit coupling moves r²SCAN's. The code is our DFT code, but for the crystal, the spin–orbit shifts and the glass's ε∞, which are VASP's.", "check_against_measurements": {"summary": "This method failed its check, against 20 barriers for holes by photoemission on MoS₂ and WS₂ of one or more layers. A change of insulator was 1.31 eV off (root mean square), where 0.5 was allowed and predicting no change gives 1.28. The values were 1.0 eV off, and the worst, one each of TiO₂ and ZnO, 2.5 eV. Three changes of channel on silica were 0.95 eV off, against 0.57. Six conduction edges by internal photoemission were from 0.4 eV too low to 1.4 eV too high. These figures are from before hydrogen was tethered to the anions in the melt. The channel's gap, which the barrier for electrons subtracts, is unchecked, as are the density, the permittivity and the bonds.", "properties": {}}, "caveats": ["The barriers rest on the dipoles of the film's faces, which the potential and the assumed amount of hydrogen set, and the standard errors leave that out. The potential feels no long-range field, and nothing keeps a film unpolarised. So a stack's barriers are for the film's middle, between faces whose own can differ by 2 eV. An insulator that is grown on a sheet may meet it quite differently, and its screening of the sheet's gap isn't included.", "A stack has a gap if r²SCAN gives it over 0.3 eV at its one k-point. The others are averaged in, and the mean is unsound if they are the majority.", "By our own rule, a cell is partly crystallised if its cations' strongest Bragg peak is over half a perfect crystal's. Glassy ones have 0.15 to 0.4 of it, and some lie between.", "The hybrid's gaps of these glasses can miss those of real films by about 2 eV either way. Silica's is 9.9 eV against a measured 8.9 (Afanas'ev and Stesmans, 2000).", "The quick quench leaves defects in some films, such as molecules of water, or silicon with under four anions."], "this_stack": {"electron_barrier_ev": 0.929, "hole_barrier_ev": 4.522, "r2scan_gap_at_one_k_point_ev": 2.001}, "mean_of_all_stacks": {"electron_barrier_ev": 1.674, "hole_barrier_ev": 3.777, "percent_with_a_gap": 100.0}, "partly_crystallised": false, "strongest_bragg_peak_of_the_cations": 0.175, "closest_pair_across_without_hydrogen": {"atoms": "Se–O", "angstrom": 3.03}, "hydrogens_on_no_anion": 0, "quench_ps": 14.4, "structure_from_learned_potential": {"lattice_angstrom": [[11.46, 0.0, 0.0], [-5.73, 9.924, 0.0], [0.0, 0.0, 25.21]], "sites_fractional": [["Mo", 0.1796, 0.6742, 0.0621], ["Se", 0.8469, 0.3411, 0.9962], ["Se", 0.8456, 0.3384, 0.128], ["Mo", 0.346, 0.0068, 0.0615], ["Se", 0.0127, 0.6729, 0.9964], ["Se", 0.0133, 0.6745, 0.1278], ["Mo", 0.1791, 0.1731, 0.0617], ["Se", 0.8468, 0.8395, 0.9949], ["Se", 0.8447, 0.8388, 0.1265], ["Mo", 0.3453, 0.5057, 0.0606], ["Se", 0.0127, 0.1738, 0.9959], ["Se", 0.0111, 0.1717, 0.1271], ["Mo", 0.5127, 0.8403, 0.0604], ["Se", 0.1784, 0.5078, 0.9966], ["Se", 0.18, 0.5067, 0.1271], ["Mo", 0.5131, 0.34, 0.0612], ["Se", 0.1792, 0.0069, 0.9959], ["Se", 0.1788, 0.0065, 0.1273], ["Mo", 0.6805, 0.6727, 0.0603], ["Se", 0.3456, 0.3387, 0.9955], ["Se", 0.3463, 0.3409, 0.1267], ["Mo", 0.8456, 0.0052, 0.0608], ["Se", 0.5126, 0.6731, 0.995], ["Se", 0.5127, 0.6728, 0.1247], ["Mo", 0.6802, 0.1734, 0.0612], ["Se", 0.3449, 0.8402, 0.9956], ["Se", 0.3477, 0.8409, 0.1271], ["Mo", 0.8476, 0.5066, 0.0624], ["Se", 0.5132, 0.1734, 0.9955], ["Se", 0.5136, 0.1738, 0.1267], ["Mo", 0.0123, 0.8398, 0.0615], ["Se", 0.682, 0.5052, 0.9962], ["Se", 0.6798, 0.507, 0.1266], ["Mo", 0.0123, 0.3399, 0.0618], ["Se", 0.6799, 0.0072, 0.9948], ["Se", 0.679, 0.0053, 0.1261], ["Al", 0.7072, 0.4319, 0.4412], ["O", 0.0818, 0.1145, 0.4184], ["O", 0.8507, 0.4631, 0.4797], ["O", 0.5916, 0.8865, 0.7822], ["Al", 0.9297, 0.3622, 0.4992], ["O", 0.8134, 0.2124, 0.8815], ["O", 0.5542, 0.7961, 0.2372], ["O", 0.5566, 0.9436, 0.5319], ["O", 0.5182, 0.5589, 0.65], ["O", 0.5473, 0.1856, 0.5334], ["Al", 0.6485, 0.0056, 0.6578], ["Al", 0.3494, 0.0982, 0.7661], ["Al", 0.139, 0.4836, 0.8261], ["O", 0.6119, 0.3716, 0.6746], ["O", 0.3166, 0.4436, 0.5028], ["Al", 0.9154, 0.7399, 0.652], ["O", 0.098, 0.3797, 0.8844], ["O", 0.0776, 0.8688, 0.3272], ["O", 0.9508, 0.3858, 0.8112], ["Al", 0.1462, 0.6415, 0.3961], ["O", 0.4168, 0.6476, 0.331], ["O", 0.7927, 0.321, 0.7197], ["O", 0.7782, 0.2022, 0.5112], ["Al", 0.5788, 0.7011, 0.3685], ["O", 0.1889, 0.3484, 0.3612], ["Al", 0.4859, 0.5335, 0.4802], ["O", 0.4259, 0.0161, 0.4495], ["Al", 0.0392, 0.0908, 0.7817], ["O", 0.0708, 0.6193, 0.3327], ["O", 0.1682, 0.9629, 0.4327], ["Al", 0.723, 0.9218, 0.2607], ["O", 0.9965, 0.2846, 0.6687], ["O", 0.4673, 0.5555, 0.4114], ["O", 0.7628, 0.0864, 0.2556], ["O", 0.7319, 0.4285, 0.581], ["O", 0.7777, 0.5562, 0.742], ["O", 0.039, 0.508, 0.7238], ["O", 0.6728, 0.1589, 0.6265], ["Al", 0.9558, 0.2336, 0.8494], ["Al", 0.7106, 0.2584, 0.5679], ["Al", 0.1681, 0.0889, 0.4725], ["O", 0.6861, 0.6681, 0.3318], ["O", 0.3175, 0.3364, 0.7049], ["Al", 0.0391, 0.2335, 0.3911], ["Al", 0.427, 0.9945, 0.5222], ["O", 0.3073, 0.2154, 0.5052], ["Al", 0.7385, 0.9086, 0.7562], ["O", 0.2658, 0.0446, 0.702], ["O", 0.5746, 0.4385, 0.4781], ["O", 0.0251, 0.1202, 0.856], ["Al", 0.8647, 0.7887, 0.3087], ["Al", 0.3176, 0.5083, 0.3719], ["O", 0.8916, 0.9085, 0.3644], ["Al", 0.1808, 0.6693, 0.543], ["Al", 0.1814, 0.4454, 0.4711], ["O", 0.1101, 0.5567, 0.6099], ["O", 0.0676, 0.0075, 0.5294], ["O", 0.632, 0.8792, 0.3303], ["O", 0.8954, 0.0244, 0.612], ["O", 0.3265, 0.8261, 0.2796], ["O", 0.7833, 0.4939, 0.3791], ["Al", 0.9396, 0.6481, 0.4861], ["O", 0.8139, 0.9674, 0.5068], ["O", 0.3715, 0.2055, 0.2411], ["O", 0.0182, 0.3146, 0.4488], ["O", 0.2233, 0.7664, 0.6913], ["Al", 0.6201, 0.2156, 0.6905], ["O", 0.6756, 0.0314, 0.4261], ["Al", 0.9604, 0.0706, 0.5503], ["Al", 0.4822, 0.2924, 0.5216], ["O", 0.0616, 0.0957, 0.708], ["O", 0.9611, 0.1956, 0.7764], ["Al", 0.2241, 0.1686, 0.6811], ["Al", 0.7684, 0.3015, 0.8356], ["Al", 0.6329, 0.5165, 0.841], ["O", 0.5301, 0.4863, 0.8954], ["O", 0.8923, 0.9252, 0.7823], ["O", 0.8378, 0.8697, 0.2569], ["Al", 0.2051, 0.6396, 0.7406], ["O", 0.3453, 0.7196, 0.583], ["Al", 0.6626, 0.3158, 0.3453], ["O", 0.2424, 0.1687, 0.7874], ["Al", 0.6499, 0.7247, 0.6565], ["O", 0.2196, 0.165, 0.6113], ["Al", 0.8322, 0.7371, 0.7657], ["Al", 0.8945, 0.5298, 0.3241], ["Al", 0.3274, 0.3521, 0.7772], ["Al", 0.9206, 0.5211, 0.5915], ["O", 0.6781, 0.8092, 0.4221], ["O", 0.4655, 0.3818, 0.5756], ["O", 0.7564, 0.6776, 0.8267], ["Al", 0.0665, 0.3716, 0.6053], ["O", 0.8787, 0.1414, 0.3589], ["O", 0.0748, 0.8731, 0.6296], ["Al", 0.1515, 0.8728, 0.6932], ["O", 0.5672, 0.5659, 0.2352], ["Al", 0.0591, 0.9625, 0.3807], ["Al", 0.5697, 0.0976, 0.4081], ["O", 0.6176, 0.1361, 0.3398], ["O", 0.5839, 0.3743, 0.3041], ["O", 0.9101, 0.3636, 0.5749], ["Al", 0.7813, 0.18, 0.3105], ["O", 0.2306, 0.5592, 0.4169], ["Al", 0.2538, 0.8713, 0.4421], ["Al", 0.706, 0.0349, 0.4937], ["Al", 0.7402, 0.7921, 0.4838], ["O", 0.3073, 0.5999, 0.6943], ["Al", 0.1724, 0.003, 0.5829], ["O", 0.3618, 0.9641, 0.788], ["Al", 0.6146, 0.4008, 0.7503], ["Al", 0.5203, 0.9874, 0.773], ["Al", 0.9389, 0.1081, 0.6713], ["O", 0.757, 0.6789, 0.6222], ["Al", 0.953, 0.3248, 0.7372], ["O", 0.5056, 0.4434, 0.7854], ["Al", 0.5147, 0.7871, 0.5624], ["O", 0.6154, 0.2683, 0.4159], ["O", 0.3071, 0.9888, 0.5655], ["Al", 0.8827, 0.504, 0.7133], ["O", 0.0153, 0.6641, 0.5487], ["O", 0.5731, 0.6952, 0.5185], ["Al", 0.4542, 0.7929, 0.2933], ["O", 0.226, 0.4169, 0.7928], ["O", 0.8463, 0.6247, 0.2837], ["O", 0.5153, 0.2207, 0.7474], ["O", 0.8267, 0.3539, 0.3121], ["O", 0.2457, 0.4184, 0.6119], ["Al", 0.7628, 0.9641, 0.3814], ["O", 0.6485, 0.1338, 0.8093], ["O", 0.2852, 0.8074, 0.5008], ["Al", 0.1917, 0.8035, 0.3183], ["O", 0.5478, 0.033, 0.7034], ["O", 0.1054, 0.5094, 0.5107], ["O", 0.2096, 0.6477, 0.8074], ["O", 0.7175, 0.764, 0.7197], ["O", 0.9183, 0.5881, 0.6525], ["Al", 0.615, 0.472, 0.6195], ["O", 0.07, 0.6979, 0.4405], ["Al", 0.6582, 0.5412, 0.2854], ["O", 0.7786, 0.0253, 0.7012], ["O", 0.6004, 0.8399, 0.6264], ["Al", 0.2574, 0.6711, 0.6432], ["O", 0.2723, 0.8108, 0.3804], ["O", 0.9829, 0.7886, 0.7201], ["O", 0.829, 0.7082, 0.4808], ["O", 0.6881, 0.3959, 0.8258], ["Al", 0.2725, 0.3145, 0.5636], ["Al", 0.349, 0.4796, 0.6682], ["O", 0.0718, 0.2515, 0.5516], ["H", 0.5519, 0.7079, 0.2322], ["H", 0.4467, 0.2615, 0.2649], ["H", 0.3835, 0.1303, 0.2325], ["H", 0.5012, 0.4865, 0.2168], ["H", 0.5347, 0.5661, 0.9099], ["H", 0.1683, 0.3645, 0.8975], ["H", 0.9858, 0.0414, 0.8782], ["H", 0.6766, 0.0905, 0.8359]]}, "structure_after_r2scan": {"lattice_angstrom": [[11.46, 0.0, 0.0], [-5.73, 9.924, 0.0], [0.0, 0.0, 25.21]], "sites_fractional": [["Mo", 0.2198, 0.6769, 0.0633], ["Se", 0.8863, 0.3434, 0.9978], ["Se", 0.8854, 0.342, 0.13], ["Mo", 0.3857, 0.0095, 0.063], ["Se", 0.0521, 0.6751, 0.9974], ["Se", 0.0532, 0.6766, 0.1294], ["Mo", 0.2184, 0.1751, 0.0641], ["Se", 0.8871, 0.8429, 0.9962], ["Se", 0.8851, 0.8413, 0.1285], ["Mo", 0.3856, 0.508, 0.0628], ["Se", 0.0528, 0.1764, 0.9978], ["Se", 0.0502, 0.1742, 0.1295], ["Mo", 0.5519, 0.8438, 0.0617], ["Se", 0.2194, 0.5096, 0.9981], ["Se", 0.2202, 0.51, 0.1293], ["Mo", 0.5525, 0.3425, 0.0632], ["Se", 0.2189, 0.01, 0.9974], ["Se", 0.2188, 0.008, 0.1295], ["Mo", 0.7206, 0.6757, 0.0618], ["Se", 0.3838, 0.3395, 0.9977], ["Se", 0.386, 0.3424, 0.1294], ["Mo", 0.885, 0.0079, 0.0627], ["Se", 0.5521, 0.6759, 0.9967], ["Se", 0.554, 0.6776, 0.1261], ["Mo", 0.7198, 0.1762, 0.0633], ["Se", 0.3843, 0.8433, 0.9965], ["Se", 0.387, 0.8436, 0.1288], ["Mo", 0.8861, 0.5088, 0.0638], ["Se", 0.5533, 0.1764, 0.9971], ["Se", 0.5526, 0.1758, 0.1292], ["Mo", 0.0525, 0.8425, 0.063], ["Se", 0.7202, 0.5074, 0.9969], ["Se", 0.7191, 0.5101, 0.129], ["Mo", 0.052, 0.3427, 0.0638], ["Se", 0.7198, 0.0108, 0.9964], ["Se", 0.7181, 0.0071, 0.1283], ["Al", 0.6983, 0.4317, 0.4401], ["O", 0.072, 0.1138, 0.4175], ["O", 0.8419, 0.4627, 0.4788], ["O", 0.5799, 0.8835, 0.7795], ["Al", 0.921, 0.362, 0.4983], ["O", 0.8018, 0.2124, 0.8804], ["O", 0.5454, 0.7958, 0.2362], ["O", 0.5479, 0.9435, 0.5311], ["O", 0.5089, 0.5586, 0.6492], ["O", 0.5381, 0.1858, 0.5327], ["Al", 0.6386, 0.0055, 0.6569], ["Al", 0.3405, 0.0984, 0.7656], ["Al", 0.1303, 0.4846, 0.8259], ["O", 0.6019, 0.3709, 0.6736], ["O", 0.3075, 0.4448, 0.502], ["Al", 0.9061, 0.7395, 0.6513], ["O", 0.0851, 0.3838, 0.8845], ["O", 0.0662, 0.8667, 0.3266], ["O", 0.9415, 0.3858, 0.8101], ["Al", 0.1366, 0.6427, 0.3944], ["O", 0.4085, 0.6491, 0.33], ["O", 0.7835, 0.3209, 0.7186], ["O", 0.769, 0.2023, 0.5104], ["Al", 0.5698, 0.7023, 0.3674], ["O", 0.1799, 0.3496, 0.3613], ["Al", 0.4769, 0.5335, 0.4791], ["O", 0.4178, 0.0163, 0.4486], ["Al", 0.0289, 0.0907, 0.7815], ["O", 0.0624, 0.6203, 0.3311], ["O", 0.1601, 0.9641, 0.4317], ["Al", 0.7145, 0.9213, 0.2586], ["O", 0.9867, 0.284, 0.6677], ["O", 0.4581, 0.5569, 0.4106], ["O", 0.7542, 0.0856, 0.2549], ["O", 0.7229, 0.4286, 0.5799], ["O", 0.7685, 0.5566, 0.74], ["O", 0.03, 0.5081, 0.723], ["O", 0.6639, 0.1588, 0.6254], ["Al", 0.946, 0.2348, 0.8495], ["Al", 0.7016, 0.2587, 0.5669], ["Al", 0.1594, 0.0897, 0.4714], ["O", 0.6771, 0.6667, 0.3319], ["O", 0.3077, 0.3366, 0.7046], ["Al", 0.0297, 0.2328, 0.3901], ["Al", 0.4176, 0.9938, 0.5213], ["O", 0.2979, 0.216, 0.5049], ["Al", 0.7291, 0.9079, 0.7552], ["O", 0.2563, 0.045, 0.7015], ["O", 0.5644, 0.4374, 0.4767], ["O", 0.017, 0.1238, 0.8544], ["Al", 0.8562, 0.7879, 0.3081], ["Al", 0.3092, 0.5098, 0.3705], ["O", 0.8829, 0.9084, 0.3638], ["Al", 0.1716, 0.6691, 0.5415], ["Al", 0.1729, 0.446, 0.4693], ["O", 0.1018, 0.5569, 0.6086], ["O", 0.0598, 0.0079, 0.5286], ["O", 0.6232, 0.8787, 0.3295], ["O", 0.8883, 0.0228, 0.6114], ["O", 0.3182, 0.8265, 0.2783], ["O", 0.7773, 0.4933, 0.3784], ["Al", 0.9307, 0.648, 0.4848], ["O", 0.8062, 0.9685, 0.5058], ["O", 0.3387, 0.1465, 0.2709], ["O", 0.0088, 0.3143, 0.4478], ["O", 0.2138, 0.766, 0.6902], ["Al", 0.6103, 0.2157, 0.6895], ["O", 0.6672, 0.0313, 0.4252], ["Al", 0.9521, 0.0704, 0.5497], ["Al", 0.4731, 0.2924, 0.5208], ["O", 0.0527, 0.0968, 0.7077], ["O", 0.9502, 0.1949, 0.7759], ["Al", 0.2147, 0.1691, 0.6808], ["Al", 0.7583, 0.3008, 0.8341], ["Al", 0.6251, 0.516, 0.8408], ["O", 0.5265, 0.4808, 0.8964], ["O", 0.8829, 0.9248, 0.7808], ["O", 0.8275, 0.8676, 0.2564], ["Al", 0.1964, 0.6396, 0.7397], ["O", 0.3365, 0.7198, 0.5817], ["Al", 0.656, 0.3156, 0.3445], ["O", 0.2338, 0.1687, 0.787], ["Al", 0.6408, 0.7241, 0.6553], ["O", 0.2115, 0.1655, 0.6108], ["Al", 0.8231, 0.7365, 0.7647], ["Al", 0.8862, 0.5298, 0.3223], ["Al", 0.3182, 0.3524, 0.7772], ["Al", 0.9117, 0.5212, 0.5902], ["O", 0.6694, 0.8096, 0.4213], ["O", 0.4568, 0.3825, 0.5745], ["O", 0.7478, 0.6764, 0.8254], ["Al", 0.0576, 0.3715, 0.6043], ["O", 0.8698, 0.141, 0.3579], ["O", 0.0659, 0.8731, 0.6287], ["Al", 0.1428, 0.8732, 0.6924], ["O", 0.554, 0.5648, 0.2367], ["Al", 0.0507, 0.9626, 0.3796], ["Al", 0.5615, 0.0973, 0.4069], ["O", 0.6108, 0.1363, 0.339], ["O", 0.5767, 0.3731, 0.3033], ["O", 0.9016, 0.3641, 0.5739], ["Al", 0.7734, 0.1803, 0.3092], ["O", 0.2219, 0.5614, 0.4155], ["Al", 0.2453, 0.872, 0.4409], ["Al", 0.6974, 0.0353, 0.4928], ["Al", 0.7323, 0.7931, 0.4828], ["O", 0.2981, 0.6001, 0.6931], ["Al", 0.1643, 0.0036, 0.5823], ["O", 0.3517, 0.963, 0.7868], ["Al", 0.606, 0.4008, 0.75], ["Al", 0.5103, 0.9862, 0.7722], ["Al", 0.9296, 0.1076, 0.6706], ["O", 0.7476, 0.6778, 0.6211], ["Al", 0.9436, 0.3245, 0.7367], ["O", 0.4965, 0.4438, 0.7849], ["Al", 0.5058, 0.787, 0.5613], ["O", 0.6072, 0.2681, 0.4149], ["O", 0.2991, 0.9893, 0.5652], ["Al", 0.8736, 0.5039, 0.7121], ["O", 0.0064, 0.6638, 0.5473], ["O", 0.5645, 0.6959, 0.5177], ["Al", 0.446, 0.7937, 0.2918], ["O", 0.2156, 0.4167, 0.7919], ["O", 0.8361, 0.6237, 0.2829], ["O", 0.5054, 0.2206, 0.7465], ["O", 0.8198, 0.354, 0.3112], ["O", 0.2369, 0.4186, 0.6113], ["Al", 0.7548, 0.9638, 0.3802], ["O", 0.6369, 0.1319, 0.8086], ["O", 0.2761, 0.8082, 0.4998], ["Al", 0.1836, 0.8057, 0.3164], ["O", 0.5382, 0.0333, 0.7025], ["O", 0.0969, 0.509, 0.5095], ["O", 0.2011, 0.6482, 0.8064], ["O", 0.7092, 0.7639, 0.7183], ["O", 0.9095, 0.5879, 0.6513], ["Al", 0.6058, 0.4714, 0.6185], ["O", 0.0616, 0.6985, 0.4396], ["Al", 0.6483, 0.5399, 0.285], ["O", 0.7689, 0.0249, 0.7001], ["O", 0.5912, 0.8396, 0.6255], ["Al", 0.2486, 0.6715, 0.642], ["O", 0.2627, 0.8117, 0.3791], ["O", 0.9744, 0.7882, 0.7192], ["O", 0.8189, 0.7069, 0.4798], ["O", 0.6792, 0.3956, 0.8233], ["Al", 0.2633, 0.3147, 0.5628], ["Al", 0.3398, 0.4795, 0.6676], ["O", 0.0629, 0.251, 0.5512], ["H", 0.5424, 0.7071, 0.2311], ["H", 0.423, 0.2306, 0.2791], ["H", 0.3673, 0.0987, 0.2476], ["H", 0.4934, 0.4897, 0.2149], ["H", 0.5274, 0.557, 0.9129], ["H", 0.1521, 0.3743, 0.9041], ["H", 0.0114, 0.067, 0.8834], ["H", 0.6654, 0.0917, 0.8364]]}, "definitions": "The barrier for holes is the channel's valence edge less the insulator's, and that for electrons is the insulator's conduction edge less the channel's. By our own rule, the glass's valence edge passes over one filled level for every 20 anions, which in oxides usually puts it 0.2 to 0.7 eV under the highest, and with nitrogen can put it further. Its conduction edge passes over up to as many empty levels that are spread over fewer than ten atoms.", "run_times": ["r²SCAN and HSE06 on the channel in our DFT code, 2 runs (3 to 12 atoms): 10 to 58 s each on 16 vCPUs (AMD EPYC).", "melt, quench and vibrations of the glass with PET-MAD, 6 runs (125 atoms): 1,840 to 2,189 s each on 4 vCPUs (Intel Xeon).", "r²SCAN relaxation of the glass in our DFT code, 6 runs (125 atoms): 111 to 282 s each on 16 vCPUs (AMD EPYC, Intel Xeon).", "levels of the glass in our DFT code, once with HSE06 and twice with dielectric-dependent PBE0, 6 runs (125 atoms): 141 to 354 s each on 16 vCPUs (AMD EPYC, Intel Xeon).", "melt and quench of the film with PET-MAD, 16 runs (157 atoms): 1,715 to 5,771 s each on 4 vCPUs (AMD EPYC).", "relaxation of the sheet on the film with PET-MAD and D3, 16 runs (193 atoms): 701 to 1,358 s each on 4 vCPUs (AMD EPYC).", "r²SCAN+rVV10 relaxation of the stack in our DFT code, 16 runs (193 atoms): 76 to 397 s each on 16 vCPUs (AMD EPYC, Intel Xeon)."]}